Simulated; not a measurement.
{"formula": "Cs2HgZn2Se4", "space_group": "C2/m", "property": "orbital make-up of the electronic states", "method": {"name": "r²SCAN+rVV10, with Löwdin's projections of the states", "program": "our DFT code", "known_error": "In our tests on 61 crystals, our DFT code and VASP agreed within 0.05 eV on a centre and 1 point on a share nine times in ten, but another choice of orbitals often changes a share by 10 to 60% of itself, and typically moves a centre by 0.1 eV, or by 0.3 for an early metal's d and 0.7 for a metal's p."}, "notes": ["Our DFT code projects the states on free atoms' orbitals, made orthogonal by Löwdin's method, and our own script averages over energy, so counts and shares are approximate.", "A shell's centre is the mean energy of the middle 80% of its filled states, over all its element's atoms, and its marks are the means around their 10% and 90% points. Its count includes its share of the bonds, so a formally empty shell has one too.", "In our tests against measurement (in arXiv:1505.05245 and arXiv:2007.11150), r²SCAN put the d states of Zn and Cd 1.6 to 3.2 eV too high.", "Energies are from the valence-band top, and states are counted down to −17 eV. A shell may have gaps between its marks, so its centre is a mean and needn't be a level. Weight in a distant band can pull a mark far out, and the centre too.", "The shares of the highest filled and the lowest empty state are means over any states that are degenerate with them. Those within 0.3 eV can differ, since a flatter band nearby can outweigh that state.", "The empty d shell of Cs isn't projected on, so the other atoms' shares take in part of that weight.", "These states are calculated without spin–orbit coupling, which would split Cs 5p, Hg 5d and Se 4p.", "The remaining notes are on the crystal's structure and ground state.", "The gap in r²SCAN+rVV10 is typically 20 to 30% too narrow, by our tests."], "caution": "Some of these results are doubtful; see the notes after them.", "structure": {"cell": {"a": 16.893, "b": 4.069, "c": 8.004, "beta": 108.31}, "sites": [["Cs", "4i", 0.1252, 0, 0.5277], ["Hg", "2a", 0, 0, 0], ["Zn", "4i", 0.3253, 0, 0.0149], ["Se", "4i", 0.2149, 0, 0.172], ["Se", "4i", 0.4692, 0, 0.2075]], "relaxed_in": "r²SCAN+rVV10", "starting_structure": "a calculated one from the Alexandria database"}, "values": {"filled_shells": {"Cs 5p": {"electrons_per_atom": 6.0, "centre_eV": -8.84, "lower_mark_eV": -9.2, "upper_mark_eV": -8.4}, "Hg 5d": {"electrons_per_atom": 10.0, "centre_eV": -6.67, "lower_mark_eV": -7.0, "upper_mark_eV": -6.1}, "Zn 3d": {"electrons_per_atom": 10.0, "centre_eV": -6.76, "lower_mark_eV": -6.9, "upper_mark_eV": -6.4}, "Se 4p": {"electrons_per_atom": 5.2, "centre_eV": -2.36, "lower_mark_eV": -5.2, "upper_mark_eV": -0.9}}, "shares_within_0.3_eV_of_the_valence_band_top_percent": {"Se 4p": 89, "Hg 5d": 8, "Zn 3d": 1, "the rest": 3}, "shares_within_0.3_eV_of_the_conduction_band_bottom_percent": {"Se 4p": 38, "Hg 5d": 1, "the rest": 61}, "shares_of_the_highest_filled_state_percent": {"Se 4p": 90, "Hg 5d": 7, "Zn 3d": 1, "the rest": 2}, "shares_of_the_lowest_empty_state_percent": {"Se 4p": 23, "Hg 5d": 1, "the rest": 76}}, "ground_state": {"method": "r²SCAN+rVV10", "program": "our DFT code", "energy_above_hull_meV_per_atom": 51, "magnetic_order": "none"}, "notes_on_the_results": {"notes": ["The highest energy at which Cs 5p holds most of the states is −8.38 eV, and the next band begins 1.20 eV above that.", "The rest of the states lies in shells that aren't named, such as most elements' outer s, or in no orbital, as between the atoms. At the conduction-band bottom it is so large that the named shells are a poor description. Most metals' empty p shells aren't projected on, so their neighbours' counts and shares take in part of that weight."]}, "run_times": {"this_property": ["Our DFT code, r²SCAN+rVV10 single point with density of states (9 atoms, 196 k-points, 1,568-point k-mesh for the density of states): 75 s on 16 vCPUs (Intel Xeon)."]}}